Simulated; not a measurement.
{"formula": "CuAlO2", "space_group": "R-3m", "property": "vacancy", "of": {"defect": "O vacancy", "charge": 0}, "method": {"name": "r²SCAN supercell, relaxed in a fixed cell", "program": "dft", "known_error": "In 25 pure metals the vacancy's energy was 0.3 eV from the measured one on average and up to 1.1 eV off, and O's in twelve oxides 0.8 eV and up to 1.9; no alloy or metallic compound was checked, and of magnetic compounds only two oxides, whose O vacancies were 0.3 and 0.9 eV too high."}, "notes": ["It is in a supercell of 100 atoms that repeats every 10.0 Å.", "In the compound the chemical potential of O is at most its element's, and wherever it is lower, the vacancy costs less by as much.", "Only the neutral defect was calculated, though in a crystal with a gap a charged one may cost less.", "The remaining notes are on the crystal's structure and ground state.", "r²SCAN puts Cu's and Ag's filled d levels too high, so such a compound's gap is typically 0.8 to 1.5 eV too narrow, and can close."], "values": {"formation_energy_with_its_atom_put_in_its_element_eV": 6.12, "the_same_with_no_atom_moved_eV": 6.52, "element_as": "O₂ molecules", "change_of_net_moment_muB": 0.0}, "structure": {"cell": {"a": 2.845, "c": 16.943}, "sites": [["Cu", "3a", 0, 0, 0], ["Al", "3b", 0, 0, 0.5], ["O", "6c", 0, 0, 0.1098]], "relaxed_in": "r²SCAN", "starting_structure": "a calculated one from the Materials Project"}, "ground_state": {"method": "r²SCAN", "program": "dft", "energy_above_hull_meV_per_atom": 0, "magnetic_order": "none"}, "notes_on_the_results": {"notes": ["Relaxing moves the nearest atoms: 1 Cu by 0.38 Å inwards; 3 Al by under 0.01 Å on average.", "The crystal's gap in r²SCAN is 2.24 eV, and the vacancy leaves no level deep in it, and no free electrons or holes. Its filled levels lie up to about 0.2 eV above the valence band, so any electrons that it frees lie there or lower.", "A learned potential (PET-OMat) gave DFT its first guess, and found no other low minimum by pushing the atoms around this vacancy. From the undistorted crystal, DFT reached the same energy."]}, "run_times": {"this_property": ["The learned potential PET-OMat, relaxations of a supercell with a vacancy (99 atoms, 1 defect position): 48 s on 16 vCPUs (AMD EPYC).", "r²SCAN relaxation in a fixed cell, 3 runs (2×2×2 k-mesh): from 84 s (99 atoms, 5 steps) to 1.9 min (99 atoms, 6 steps) on 16 vCPUs (AMD EPYC), summing to 4.8 min.", "r²SCAN single point, 6 runs (99 atoms): from 21 s (2×2×2 k-mesh) to 89 s (2×2×2 k-mesh, spin-polarised) on 16 vCPUs (AMD EPYC), summing to 5.7 min.", "r²SCAN single point, 2 runs (4 atoms): 2 s (675 k-points) and 2 s (200 k-points) on 4 vCPUs (Intel Xeon).", "Together these used 3.0 vCPU-hours.", "Its runs, timed or not, include those on the perfect crystal, but not any shared ones behind its element's energy."]}}